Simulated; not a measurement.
{"formula": "BaCu4S3", "space_group": "Cmcm", "property": "point defect", "of": {"defect": "K on Ba's site"}, "method": {"name": "HSE06 supercell at one k-point, with the atoms held where r²SCAN left them after a search in PBEsol, and corrected for its size", "program": "VASP 6.6.1, with our DFT code for the band gap and the permittivities, and pydefect 0.10.1 for the correction", "known_error": "Only two deep acceptors' levels were checked, which were 0.06 and 0.13 eV deeper than measured."}, "notes": ["Charges from +1 to −1 were calculated, in a supercell of 80 atoms whose images lie 10.1 Å apart. There, at one mean-value k-point, away from Γ, VASP relaxed eight defect structures with PBEsol, and then, with r²SCAN, the best at each charge that the defect held. A relaxation stops, often at its first step in the second functional, once it is predicted to gain under 4 meV more in the first or 8 meV in the second, and that gain is counted. One that runs out of steps may have up to 50 meV left. The size correction (after Kumagai and Oba) uses a static permittivity of 14 to 29 by axis, from our DFT code's perturbation theory with r²SCAN. That functional gives this crystal a direct gap of only 0.46 eV, so the permittivity is a rough one, from a coarse k-mesh that avoids the points of high symmetry.", "Only the nearest neighbours are listed, so longer bonds may be left out.", "A shallow level's depth isn't the hybrid's own, since the model takes its mass and permittivity from the study in r²SCAN.", "The remaining notes are on the crystal's structure and ground state.", "r²SCAN puts Cu's and Ag's filled d levels too high, so such a compound's gap is typically 0.6 to 1.1 eV too narrow, and can close."], "caution": "Some of these results are doubtful; see the notes after them.", "values": {"host_band_gap_eV": 0.88, "stable_charges": [0, -1], "transition_levels": [{"charges": "0/-1", "above_valence_band_eV": 0.01, "below_conduction_band_eV": 0.87, "kind": "shallow acceptor"}]}, "structure": {"cell": {"a": 3.93, "b": 14.476, "c": 10.099}, "sites": [["Ba", "4c", 0, 0.2544, 0.25], ["Cu", "8f", 0, 0.092, 0.5218], ["Cu", "8f", 0, 0.5026, 0.1267], ["S", "4c", 0, 0.9422, 0.25], ["S", "8f", 0, 0.3504, 0.5513]], "relaxed_in": "r²SCAN", "starting_structure": "a measured one from the Crystallography Open Database"}, "ground_state": {"method": "r²SCAN", "program": "our DFT code", "energy_above_hull_meV_per_atom": 9, "magnetic_order": "none"}, "notes_on_the_results": {"notes": ["The perfect crystal gains by a distortion that a defect or a carrier set off in another calculation, so it is probably unstable at 0 K, and these numbers are for the undistorted form.", "VASP then ran HSE06 on two of the defect's structures and on the perfect cell, with the atoms held. Those are the states that were stable in r²SCAN or might become so, and the hybrid hasn't tested any other charge. The valence-band top is the perfect cell's highest level, moved by r²SCAN's step from its k-point to the true top, and the gap of 0.9 eV is HSE06's by our DFT code.", "As the Fermi level rises through the gap, the defect's charge goes from 0 to −1. (0/−1) is shallow: no deeper state of its hole was found, and a hydrogen-like model with a calculated band mass of 0.47 free-electron masses binds it by roughly 0.015 eV. No positive state was found to be stable in the gap.", "Counting from the valence-band top, the study from r²SCAN's energies, in the same gap, has (0/−1) shallow, about 0.015 eV from the valence-band top by a hydrogen-like model.", "At a charge of −1, it has 8 S at 3.19 to 3.41 Å, 8 Cu at 3.63 to 3.82 Å and 2 Ba at 3.84 Å, where Ba had 8 S at 3.19 to 3.35 Å, 8 Cu at 3.61 to 3.80 Å and 2 Ba at 3.93 Å.", "In HSE06 some of the charge is in a band at a charge of 0, so that state is left out.", "These further numbers aren't settled. A state at a charge of 0 isn't counted, since some of the charge is in a band. If it is counted, then by HSE06's own states, at 0 and −1, (0/−1) lies 0.19 eV above the valence-band top. The energy of so spread a hole depends on the cell. At its one k-point, the perfect crystal's highest filled level lies 0.11 eV below the valence-band top, and the hole gains up to 0.09 eV by exchange with itself."]}, "run_times": {"this_property": ["Our DFT code, r²SCAN single point (16 atoms, 48 k-points): 18 s on 4 vCPUs (AMD EPYC).", "Our DFT code, HSE06 single point with band energies (16 atoms, 81 k-points, bands at 1 k-point): 3.9 min on 16 vCPUs (AMD EPYC).", "Our DFT code, HSE06 single point (16 atoms, 81 k-points): 3.2 min on 16 vCPUs (AMD EPYC).", "Our DFT code, r²SCAN single point with band energies (16 atoms, 81 k-points, bands at 4 k-points): 20 s on 4 vCPUs (AMD EPYC).", "Our DFT code, r²SCAN DFPT permittivity and Born charges with their ground state (16 atoms, 48 k-points): 6.2 min on 16 vCPUs (AMD EPYC).", "Our DFT code, r²SCAN DFPT Γ-point phonons with their ground state (16 atoms, 48 k-points): 50 min on 16 vCPUs (AMD EPYC).", "pydefect, finite-size charge corrections, 8 runs: 2 to 4 s each on 4 vCPUs, summing to 26 s.", "Its runs, timed or not, include those on the perfect crystal, and the semilocal search for the defect's structures."]}}